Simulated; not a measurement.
{"material": "amorphous SiO₂/largely crystalline HfO₂ with an oxide layer of 50% Gd and 50% La, at 10.9×10¹⁴ cations/cm²", "family": "thinner and thicker dipole layers between amorphous silica and largely crystalline hafnia", "design": {"dopant": "Gd", "codopant": "La", "share": 50, "cations": 12}, "added_cations_1e14_per_cm2": {"Gd": 5.44, "La": 5.44}, "method": "Learned potentials made this structure. NEP89 quenched the two films, and PET-MAD relaxed them, and then, with every mass set to 25 u, melted the middle of the stack at 5000 K, held it at 3200 K for 4.5 ps, cooled it to 1400 K in 9 ps and then to 100 K, and relaxed it. r²SCAN in VASP at 420 eV (PAW, Γ point, dipole correction) then relaxed it for up to 12 steps, towards 0.12 eV/Å. Atoms tagged 0 stayed where the potentials put them, and those tagged 2 moved as one body. A threshold shift is the vacuum step of a blank, which is the same stack with a layer of HfO₂, less this stack's. The learned potential is poor for open 4f shells, so it melted Y in place of Gd, and only the DFT relaxation tells the two apart. There Gd is trivalent, with its 4f electrons held in the core, so their levels are left out of the gap. Our DFT code has no PAW file of Eu, Gd or Yb with 4f in the core, so VASP calculated these cells. The undoped ones are our DFT code's. The blank's layer has as many cations as this one. What HSE06 adds to the blank is taken from a blank with eight. No cell was tested for whether bonds still join the silica to the hafnia.", "check_against_measurements": "At this dose the method failed its check. With La, Al and Y, mean shifts from the blank were 0.37 V off, where predicting no shift gives 0.29, though the three came out in the measured order. From the stack with no layer, which wasn't the check's zero, they were 0.20 V off. The measured values were interpolated or scaled from other doses, and the other elements and quantities are unchecked at this one. Measured with Gd alone, in other stacks: about −0.35 V from a cap of unknown dose, though +0.11 V without the gate's silicon overlayer (Caraveo-Frescas et al., Applied Physics Letters, 2012). Measured with La alone, in other stacks: −55 mV for each 10¹⁴/cm² (Suarez-Segovia et al., IEEE Electron Device Letters), and −0.35 V from a cap of unknown dose (Sato et al., VLSI Symposium 2008).", "limits": "There is no silicon channel, gate metal or fixed charge, and the layer was put at the interface by hand. The potentials have no explicit long-range electrostatics. PET-MAD's energies favour large dipoles more than r²SCAN's do, so it probably exaggerates differences between layers. The slab's free faces can set its gap. The melt's height is fixed by an assumed volume for each oxide, which the added thickness mostly repeats.", "note": "This is one small glass. Its step scatters from glass to glass by 0.6 to 1.2 V, depending on the layer, so only the mean of many is a prediction. A state's shares are of its weight inside VASP's PAW spheres, and another division would give other shares.", "zero_of_the_shifts": "The blank only adds HfO₂ to HfO₂, which should shift nothing, yet its vacuum step lies 0.41 ± 0.05 V from that of the stack with no layer, for an unknown cause. So the zero of these shifts is unsure by about that much, and those from the blank were mostly more negative than the measured ones.", "threshold_shift_of_all_cells_V": {"mean": -0.717, "standard_error": 0.077, "cells": 127, "mean_from_the_stack_with_no_layer": -0.307}, "r2SCAN": {"vacuum_step_hafnia_less_silica_eV": -0.989, "slab_gap_eV": 3.629, "highest_filled_state_shares": {"O": 0.98, "Si": 0.01, "Hf": 0.0, "Gd": 0.01, "La": 0.01}, "lowest_empty_state_shares": {"O": 0.53, "Si": 0.27, "Hf": 0.0, "Gd": 0.07, "La": 0.12}, "threshold_shift_V": -0.956, "largest_force_left_eV_per_angstrom": 0.756, "dopants": {"Gd": {"effective_coordination_number": 5.11, "oxygen_bond_angstrom": 2.272, "share_of_its_oxygens_on_Si": 0.46, "share_of_its_oxygens_on_Hf": 0.43}, "La": {"effective_coordination_number": 5.35, "oxygen_bond_angstrom": 2.445, "share_of_its_oxygens_on_Si": 0.68, "share_of_its_oxygens_on_Hf": 0.36}}, "Si_O_Si_bridges": 36, "oxygens_on_one_Si": 23, "O_O_bonds": 0}, "structure_from_the_learned_potentials": {"cell_angstrom": [10.5, 10.5, 31.0], "elements": "O O O O O Si Si O O O O O O O Si O O Si O O O Si Si Si Si O O Si O O O Si O Si O O O O O O O Si O O O Si O Si O O Si Si O O Si O Si O O Si Si O O O Si O Si O O Si O Si Hf Hf Hf Hf Hf O O O O Hf O O Hf O Hf Hf Hf O O O O Hf O Hf O O O O O O O O O O O O O O O Hf Hf O Hf O Hf O O O Hf O Hf O O O O Hf O Hf O Hf Hf Hf O O O O O O O O O Hf O O O O O O Gd O La O La O La O O O O O O Gd La La Gd O La O Gd Gd O Gd", "tags": "111011110011111000011110100010110000011011011000010000010010110001100001212121212122212122111222111222212211211212212212111122111111212212212211111111111111111111111111111111", "positions_angstrom": [[4.142, 2.131, 14.619], [2.577, 8.15, 10.885], [2.203, 4.607, 10.166], [6.349, 4.383, 5.878], [6.951, 9.169, 9.148], [6.18, 7.368, 14.84], [2.736, 3.786, 11.485], [4.281, 3.366, 11.342], [3.03, 7.819, 6.231], [0.044, 4.913, 8.609], [0.513, 0.231, 12.215], [1.821, 2.402, 11.527], [7.605, 7.025, 14.134], [9.237, 8.748, 12.929], [2.963, 1.034, 14.432], [4.617, 9.996, 6.399], [5.6, 1.878, 5.885], [1.66, 4.864, 8.665], [2.139, 3.711, 7.633], [2.608, 4.578, 12.901], [9.568, 9.653, 10.467], [8.8, 7.162, 13.03], [2.535, 9.1, 9.626], [7.954, 4.515, 6.143], [6.833, 6.019, 11.022], [3.749, 8.804, 8.58], [10.024, 2.492, 7.564], [2.183, 3.877, 6.012], [7.036, 4.388, 11.135], [4.959, 3.397, 7.958], [2.993, 0.405, 12.872], [1.94, 0.808, 11.675], [3.728, 3.622, 5.582], [8.817, 10.15, 6.279], [9.662, 0.844, 5.547], [1.021, 2.878, 5.417], [1.15, 9.013, 8.577], [1.411, 1.64, 14.685], [6.612, 6.448, 9.446], [2.187, 6.271, 8.07], [8.203, 6.731, 11.572], [10.318, 2.211, 14.826], [5.723, 0.973, 8.357], [6.485, 4.359, 15.384], [9.914, 3.131, 13.56], [6.803, 7.678, 8.43], [1.872, 5.429, 5.604], [10.202, 9.527, 9.061], [5.679, 7.827, 7.261], [6.992, 1.332, 10.432], [5.149, 3.364, 6.33], [10.038, 2.383, 5.936], [9.385, 9.998, 7.78], [8.171, 4.303, 7.758], [5.798, 0.552, 6.775], [5.155, 9.982, 10.82], [9.48, 3.697, 8.506], [8.848, 3.365, 5.396], [2.291, 0.141, 10.218], [4.233, 8.568, 7.066], [9.537, 10.089, 12.119], [9.303, 3.064, 9.946], [7.244, 10.468, 6.396], [8.555, 5.945, 5.626], [9.135, 7.288, 6.346], [9.291, 1.051, 15.247], [6.22, 0.042, 9.757], [8.223, 7.359, 7.704], [0.26, 7.228, 6.523], [1.817, 6.752, 6.559], [8.934, 8.699, 5.544], [3.355, 4.812, 17.428], [0.976, 1.38, 25.167], [5.24, 4.913, 21.501], [3.57, 3.13, 24.082], [0.002, 8.363, 21.445], [8.819, 6.63, 24.059], [3.81, 3.098, 21.961], [2.454, 4.879, 23.787], [9.088, 6.633, 21.885], [7.699, 4.881, 23.774], [6.791, 5.122, 17.172], [4.941, 3.134, 25.556], [7.383, 10.124, 25.592], [6.235, 1.378, 25.178], [9.122, 10.131, 21.869], [3.571, 6.632, 24.08], [7.784, 3.161, 20.157], [8.817, 10.13, 24.058], [2.128, 3.128, 25.603], [0.307, 5.994, 16.729], [8.382, 6.291, 18.074], [2.984, 6.272, 18.06], [6.236, 4.88, 25.176], [10.185, 3.13, 25.534], [0.98, 4.877, 25.169], [10.328, 9.647, 17.21], [9.206, 8.266, 19.868], [3.114, 10.366, 18.15], [4.98, 1.386, 23.597], [4.981, 8.38, 23.595], [7.384, 6.63, 25.59], [2.126, 6.63, 25.596], [3.813, 10.159, 21.878], [7.7, 8.379, 23.771], [10.228, 1.383, 23.577], [9.125, 1.541, 19.858], [1.089, 3.11, 21.676], [10.228, 8.384, 23.579], [6.363, 3.153, 21.668], [1.334, 8.299, 19.65], [6.237, 8.377, 25.174], [7.796, 6.628, 20.184], [7.384, 3.131, 25.592], [0.98, 8.381, 25.167], [3.842, 6.675, 21.893], [3.569, 10.133, 24.079], [4.94, 10.133, 25.551], [3.867, 8.368, 19.929], [2.125, 10.131, 25.6], [2.647, 10.115, 20.177], [1.111, 10.097, 21.543], [5.234, 1.424, 21.507], [6.307, 10.172, 21.607], [10.186, 6.631, 25.533], [4.94, 6.632, 25.555], [4.958, 4.466, 17.646], [5.269, 8.371, 21.44], [1.187, 4.838, 19.742], [2.638, 6.612, 20.14], [6.377, 6.639, 21.733], [10.485, 4.874, 21.502], [8.817, 3.131, 24.059], [2.522, 3.166, 20.247], [2.452, 1.382, 23.784], [10.228, 4.878, 23.581], [9.058, 3.099, 21.915], [2.455, 8.384, 23.786], [4.978, 4.885, 23.596], [6.465, 1.549, 19.685], [10.184, 10.136, 25.533], [7.699, 1.379, 23.781], [1.342, 1.378, 19.734], [10.428, 1.369, 21.406], [4.816, 6.699, 14.273], [7.856, 3.543, 17.972], [6.591, 8.263, 19.788], [0.046, 3.172, 16.152], [5.967, 0.206, 16.835], [2.727, 3.381, 18.052], [8.519, 2.761, 11.789], [5.542, 6.554, 11.772], [4.413, 8.92, 16.956], [6.566, 4.96, 19.841], [1.137, 0.8, 17.242], [6.217, 7.093, 16.447], [4.376, 8.392, 12.307], [8.446, 0.665, 12.559], [5.936, 8.991, 14.574], [3.08, 10.314, 15.486], [3.874, 1.506, 19.986], [3.765, 4.836, 20.138], [10.067, 6.328, 13.454], [10.008, 4.45, 17.962], [4.972, 1.984, 17.9], [7.138, 0.451, 14.919], [4.573, 4.413, 14.207], [3.103, 4.806, 15.809], [0.924, 5.072, 14.66], [9.128, 4.801, 20.033], [7.817, 10.154, 20.065], [5.724, 3.062, 9.802], [1.139, 6.623, 21.601], [10.297, 7.742, 17.973]]}, "structure_after_r2SCAN": {"cell_angstrom": [10.5, 10.5, 31.0], "elements": "O O O O O Si Si O O O O O O O Si O O Si O O O Si Si Si Si O O Si O O O Si O Si O O O O O O O Si O O O Si O Si O O Si Si O O Si O Si O O Si Si O O O Si O Si O O Si O Si Hf Hf Hf Hf Hf O O O O Hf O O Hf O Hf Hf Hf O O O O Hf O Hf O O O O O O O O O O O O O O O Hf Hf O Hf O Hf O O O Hf O Hf O O O O Hf O Hf O Hf Hf Hf O O O O O O O O O Hf O O O O O O Gd O La O La O La O O O O O O Gd La La Gd O La O Gd Gd O Gd", "tags": "111011110011111000011110100010110000011011011000010000010010110001100001212121212122212122111222111222212211211212212212111122111111212212212211111111111111111111111111111111", "positions_angstrom": [[4.151, 1.848, 14.792], [2.527, 8.209, 10.907], [2.267, 4.559, 10.115], [6.349, 4.383, 5.878], [6.951, 9.158, 9.141], [6.21, 7.099, 14.686], [2.726, 3.701, 11.41], [4.284, 3.259, 11.408], [3.03, 7.819, 6.231], [0.044, 4.913, 8.609], [0.591, 0.101, 12.195], [1.792, 2.351, 11.441], [7.761, 6.849, 14.163], [9.318, 8.649, 12.969], [3.081, 0.69, 14.358], [4.617, 9.996, 6.399], [5.6, 1.878, 5.885], [1.66, 4.864, 8.665], [2.139, 3.711, 7.633], [2.571, 4.541, 12.774], [9.565, 9.569, 10.471], [8.767, 7.083, 12.878], [2.533, 9.104, 9.608], [7.954, 4.515, 6.143], [6.669, 6.042, 10.953], [3.749, 8.804, 8.58], [10.024, 2.492, 7.564], [2.183, 3.877, 6.012], [6.983, 4.44, 11.153], [4.959, 3.397, 7.958], [3.089, 0.402, 12.724], [1.968, 0.763, 11.598], [3.728, 3.622, 5.582], [8.817, 10.15, 6.279], [9.662, 0.844, 5.547], [1.021, 2.878, 5.417], [1.15, 9.013, 8.577], [1.56, 1.311, 14.69], [6.578, 6.403, 9.362], [2.187, 6.271, 8.07], [7.904, 6.944, 11.522], [10.552, 2.033, 14.607], [5.723, 0.973, 8.357], [6.526, 4.271, 15.102], [10.151, 2.926, 13.343], [6.803, 7.678, 8.43], [1.872, 5.429, 5.604], [10.202, 9.527, 9.061], [5.679, 7.827, 7.261], [6.991, 1.284, 10.444], [5.149, 3.364, 6.33], [10.038, 2.383, 5.936], [9.385, 9.998, 7.78], [8.171, 4.303, 7.758], [5.798, 0.552, 6.775], [5.11, 9.941, 10.78], [9.48, 3.697, 8.506], [8.848, 3.365, 5.396], [2.292, 0.167, 10.116], [4.233, 8.568, 7.066], [9.586, 10.002, 12.112], [9.205, 3.068, 9.936], [7.244, 10.468, 6.396], [8.555, 5.945, 5.626], [9.135, 7.288, 6.346], [9.585, 0.848, 15.072], [6.2, 0.012, 9.764], [8.223, 7.359, 7.704], [0.26, 7.228, 6.523], [1.817, 6.752, 6.559], [8.934, 8.699, 5.544], [3.243, 4.608, 17.074], [0.773, 1.25, 24.716], [5.045, 4.766, 21.058], [3.367, 3.0, 23.631], [-0.281, 8.284, 21.012], [8.616, 6.5, 23.608], [3.6, 2.95, 21.515], [2.251, 4.748, 23.336], [8.858, 6.511, 21.482], [7.496, 4.751, 23.323], [6.667, 4.858, 16.941], [4.738, 3.004, 25.105], [7.18, 9.994, 25.141], [6.032, 1.248, 24.727], [8.868, 10.022, 21.376], [3.368, 6.502, 23.628], [7.582, 3.002, 19.7], [8.614, 10.0, 23.607], [1.925, 2.997, 25.152], [0.17, 5.942, 16.376], [8.24, 6.115, 17.728], [3.012, 6.133, 17.682], [6.033, 4.75, 24.725], [9.982, 2.999, 25.083], [0.777, 4.747, 24.718], [9.256, 9.564, 16.919], [8.892, 8.1, 19.488], [2.637, 10.21, 17.695], [4.778, 1.256, 23.146], [4.778, 8.25, 23.144], [7.181, 6.5, 25.139], [1.923, 6.5, 25.145], [3.601, 10.003, 21.449], [7.497, 8.249, 23.32], [10.025, 1.253, 23.126], [8.927, 1.4, 19.321], [0.836, 3.012, 21.197], [10.025, 8.254, 23.128], [6.142, 3.058, 21.23], [1.032, 8.175, 19.171], [6.034, 8.247, 24.723], [7.575, 6.476, 19.79], [7.181, 3.001, 25.141], [0.777, 8.251, 24.716], [3.609, 6.596, 21.433], [3.366, 10.003, 23.628], [4.737, 10.003, 25.1], [3.604, 8.284, 19.447], [1.922, 10.0, 25.149], [2.393, 10.016, 19.752], [0.876, 9.967, 21.098], [5.033, 1.302, 21.025], [6.067, 10.022, 20.98], [9.984, 6.501, 25.082], [4.737, 6.501, 25.104], [4.8, 4.069, 17.202], [5.039, 8.246, 20.979], [1.005, 4.815, 19.346], [2.383, 6.473, 19.735], [6.15, 6.493, 21.297], [10.293, 4.794, 21.082], [8.614, 3.0, 23.608], [2.324, 3.026, 19.844], [2.249, 1.252, 23.333], [10.025, 4.748, 23.13], [8.808, 2.886, 21.473], [2.252, 8.253, 23.335], [4.775, 4.754, 23.145], [6.193, 1.519, 19.242], [9.981, 10.006, 25.082], [7.496, 1.249, 23.33], [1.067, 1.264, 19.354], [10.126, 1.229, 20.972], [4.891, 6.419, 14.074], [7.843, 3.355, 17.614], [6.254, 8.008, 19.257], [0.102, 3.012, 15.934], [6.05, -0.304, 17.02], [2.457, 3.284, 17.73], [8.443, 2.727, 11.83], [5.282, 6.494, 11.562], [4.341, 8.441, 17.004], [6.344, 4.828, 19.324], [0.45, 0.615, 17.157], [6.11, 6.87, 16.309], [4.349, 8.368, 12.361], [8.504, 0.573, 12.542], [6.039, 8.704, 14.35], [3.361, 9.787, 15.068], [3.603, 1.322, 19.55], [3.532, 4.719, 19.759], [9.988, 6.094, 12.94], [9.953, 4.349, 17.634], [4.585, 1.556, 17.305], [7.601, -0.34, 15.191], [4.571, 4.206, 13.975], [2.952, 4.65, 15.477], [0.838, 5.0, 14.336], [8.901, 4.679, 19.691], [7.471, 10.023, 19.256], [5.752, 3.049, 9.805], [0.903, 6.553, 21.185], [9.882, 7.633, 17.537]]}, "run_times": ["melt and quench of 2 cells with the learned potential PET-MAD, 64 runs (174 atoms): 2,532 to 4,941 s each on 4 vCPUs (AMD EPYC, Intel Xeon).", "r²SCAN relaxation in VASP, 127 runs (174 atoms): 2,236 to 8,205 s each on 16 vCPUs (AMD EPYC, Intel Xeon).", "HSE06 single point in VASP, 4 runs (174 atoms): 1,864 to 2,504 s each on 16 vCPUs (AMD EPYC, Intel Xeon)."]}